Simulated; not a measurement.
{"formula": "RbMg(CO3)2", "space_group": "C2/c", "property": "Bader charges", "method": {"name": "r²SCAN, with Bader's analysis of the density", "program": "our DFT code", "known_error": "In our tests on over 100 crystals, our DFT code's and VASP's mean charges of an element differed by 0.01 e in the median, and by about 0.3 e at most, in perchlorates, where our DFT code's match a calculation with all the electrons."}, "notes": ["A Bader charge is not an oxidation state: in a salt it's usually smaller, and in an alloy it also counts how the atoms share the space.", "Our own script averages the atoms' charges, and gives any maximum of the density on a bond between two like atoms of a non-metal or metalloid to those atoms.", "Electrons between the atoms, as in an electride, count as an atom's unless the density has a maximum there.", "The remaining notes are on the crystal's structure and ground state.", "r²SCAN can give a metal moments that are too large, or that the real one lacks, and can choose the wrong order."], "caution": "The crystal's structure or ground state is in some doubt; see the notes after the results.", "values": {"mean_charges_e": {"Rb": 0.89, "Mg": 1.8, "C": 2.42, "O": -1.26}, "mean_basin_volumes_Å3": {"Rb": 25.4, "Mg": 4.7, "C": 3.1, "O": 16.1}}, "structure": {"cell": {"a": 8.516, "b": 9.524, "c": 6.983, "beta": 109.77}, "sites": [["Rb", "4e", 0, 0.1054, 0.25], ["Mg", "4e", 0, 0.6675, 0.25], ["C", "8f", 0.2025, 0.394, 0.1968], ["O", "8f", 0.0874, 0.3319, 0.0559], ["O", "8f", 0.1588, 0.1678, 0.7161], ["O", "8f", 0.1795, 0.4828, 0.7528]], "relaxed_in": "r²SCAN", "starting_structure": "a calculated one from the Alexandria database"}, "ground_state": {"method": "r²SCAN", "program": "our DFT code", "energy_above_hull_meV_per_atom": 77, "magnetic_order": "ferromagnetic", "kind_of_order_is_decided_in_this_method": false}, "notes_on_the_results": {"notes": ["The remaining notes are on the crystal's structure and ground state.", "The magnetic order is undecided, since a rougher run with opposed spins, which are slight within the atomic spheres, ended near or below parallel spins and wasn't followed up.", "The crystal's carriers and moments are those of holes in its anions' p bands. A functional without exact exchange spreads such holes too far, and so can a hybrid on the same symmetric structure. A real crystal would probably trap them, on single anions or in bonds between two, and not be a magnetic metal."]}, "run_times": {"this_property": ["Our DFT code, r²SCAN single point with Bader charges (20 atoms, 360 k-points, spin-polarised): 72 s on 16 vCPUs (Intel Xeon)."]}}